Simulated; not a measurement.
{"formula": "Cm2Ge2O7", "space_group": "P1", "property": "relaxed structure and formation energy", "method": {"name": "r²SCAN", "program": "dft", "known_error": "On compounds of Pa to Cm in our tests, with or without rVV10, it missed over 50 measured formation enthalpies by 0.07 to 0.08 eV per atom and 147 volumes by 2.2% on average."}, "notes": ["DFT took every step of the relaxation. No distortion of lower symmetry was looked for, except any that an order of spins or orbitals brings, so the crystal may be unstable against one.", "The values with spin–orbit coupling rest on a further run, with no atom moved and the spins started along c. All the others leave it out. With Pa to Cm we haven't tested the coupling's effect on the formation energy against measurement, and it can differ much between functionals and between programs.", "The hull is built from a list of measured and predicted phases of these elements, in the same method. Most of those were relaxed by a learned potential and then loosely by DFT, which in a few left the potential's cell as it was.", "In our tests the cohesive energies of Th to Cm missed by up to 1 eV per atom.", "The density takes Cm's mass number as 247.", "A label such as Cm1 counts that element's sites, in the structure's order.", "Nearly all the compounds of Cm from which the hull is built are copies of like elements' compounds, so a missing competing phase is likelier than usual.", "Curium has no stable isotope, so this crystal is radioactive.", "The gap in r²SCAN is typically 20 to 30% too narrow, by our tests.", "With spin–orbit coupling a gap in r²SCAN is usually too narrow, so it needn't be nearer the real one than the gap without.", "r²SCAN can choose the wrong magnetic order, or give one to a crystal that really has none."], "caution": "Some of these results are doubtful; see the notes after them.", "structure": {"cell": {"a": 6.814, "b": 6.943, "c": 6.983, "alpha": 64.53, "beta": 87.19, "gamma": 88.12}, "sites": [["Cm", "1a", 0, 0, 0], ["Cm", "1a", 0.0573, 0.509, 0.4834], ["Cm", "1a", 0.296, 0.9783, 0.4915], ["Cm", "1a", 0.5696, 0.4237, 0.8396], ["Ge", "1a", 0.1033, 0.4728, 0.9701], ["Ge", "1a", 0.4651, 0.8629, 0.0342], ["Ge", "1a", 0.5647, 0.4191, 0.3463], ["Ge", "1a", 0.7998, 0.9873, 0.5033], ["O", "1a", 0.0152, 0.6114, 0.1134], ["O", "1a", 0.2441, 0.6051, 0.7287], ["O", "1a", 0.2435, 0.2387, 0.1001], ["O", "1a", 0.2893, 0.9555, 0.8444], ["O", "1a", 0.3401, 0.7879, 0.2804], ["O", "1a", 0.3418, 0.3246, 0.4769], ["O", "1a", 0.5564, 0.5999, 0.0745], ["O", "1a", 0.6151, 0.8163, 0.6506], ["O", "1a", 0.6537, 0.0445, 0.9684], ["O", "1a", 0.663, 0.1985, 0.3023], ["O", "1a", 0.708, 0.4851, 0.5033], ["O", "1a", 0.9153, 0.383, 0.8607], ["O", "1a", 0.9651, 0.8759, 0.3749], ["O", "1a", 0.9691, 0.0966, 0.6107]], "relaxed_in": "r²SCAN", "before_relaxation": {"source": "a guess, made by putting other elements into another crystal's structure, with its cell estimated from like compounds, by learned potentials and a fit to DFT's volumes", "space_group": "P1", "cell": {"a": 6.822, "b": 6.975, "c": 6.998, "alpha": 64.24, "beta": 87.67, "gamma": 88.7}, "sites": [["Cm", "1a", 0, 0, 0], ["Cm", "1a", 0.058, 0.5127, 0.4841], ["Cm", "1a", 0.2959, 0.9819, 0.4932], ["Cm", "1a", 0.5713, 0.4255, 0.8471], ["Ge", "1a", 0.1062, 0.4743, 0.9711], ["Ge", "1a", 0.4626, 0.8653, 0.0383], ["Ge", "1a", 0.5638, 0.42, 0.3527], ["Ge", "1a", 0.7995, 0.9892, 0.503], ["O", "1a", 0.015, 0.6101, 0.1143], ["O", "1a", 0.2455, 0.6075, 0.7287], ["O", "1a", 0.2512, 0.245, 0.0995], ["O", "1a", 0.2885, 0.9559, 0.8459], ["O", "1a", 0.3319, 0.7942, 0.2801], ["O", "1a", 0.3404, 0.3274, 0.4814], ["O", "1a", 0.5559, 0.6031, 0.0801], ["O", "1a", 0.6157, 0.8173, 0.6512], ["O", "1a", 0.6521, 0.0464, 0.9742], ["O", "1a", 0.6563, 0.2001, 0.3056], ["O", "1a", 0.7092, 0.4845, 0.5094], ["O", "1a", 0.919, 0.3793, 0.8636], ["O", "1a", 0.9649, 0.8816, 0.3739], ["O", "1a", 0.9705, 0.0977, 0.6106]]}}, "values": {"formation_energy_eV_per_atom": -2.68, "energy_above_hull_meV_per_atom": 0, "cohesive_energy_eV_per_atom": 5.88, "band_gap_eV": 3.13, "gap_is_direct": false, "least_direct_gap_eV": 3.29, "density_g_per_cm3": 8.38, "volume_Å3_per_atom": 13.54, "magnetic_order": "ferrimagnetic", "kind_of_order_is_decided_in_this_method": true, "net_moment_μB_per_formula_unit": 0.0, "formation_energy_with_spin_orbit_eV_per_atom": -2.663, "band_gap_with_spin_orbit_eV": 2.71, "dimensions_of_bonding": 3, "is_polar": true, "nearest_neighbours_Å": {"Ge–O": 1.71, "Cm–O": 2.28}, "neighbours": {"Cm1": "7 O at 2.28 to 2.70 Å [1 more O at 3.02 Å]", "Cm2": "8 O at 2.30 to 2.69 Å", "Cm3": "9 O at 2.37 to 2.92 Å", "Cm4": "8 O at 2.35 to 3.01 Å [1 more O at 3.35 Å]", "Ge1, Ge2, Ge3 and Ge4": "4 O at 1.71 to 1.82 Å [GeO₄ tetrahedron, angles 96 to 124°]", "O1, O4, O6, O8, O9 and O11": "1 Ge at 1.71 to 1.74 Å and 2 Cm at 2.28 to 2.50 Å", "O2, O3, O12 and O14": "1 Ge at 1.76 to 1.78 Å and 3 Cm at 2.37 to 2.77 Å", "O5": "1 Ge at 1.75 Å and 2 Cm at 2.37 and 2.66 Å", "O7": "2 Ge at 1.77 and 1.82 Å (113° apart) and 1 Cm at 2.43 Å", "O10": "2 Ge at 1.79 and 1.80 Å (121° apart) and 2 Cm at 2.92 and 3.01 Å", "O13": "1 Ge at 1.76 Å and 3 Cm (1 at 2.38, 1 at 2.40 and 1 at 2.65 Å)"}, "shortest_distances_of_other_pairs_Å": {"Ge–Ge": 2.99, "Cm–Ge": 3.27, "Cm–Cm": 3.65}, "lowest_mixture_of_other_formulas": [{"formula": "Cm2Ge3O9", "space_group": "P-1", "share_of_atoms": 0.636, "formation_energy_eV_per_atom": -2.486, "structure_is_by_analogy": true}, {"formula": "Cm2GeO5", "space_group": "P2_1/c", "share_of_atoms": 0.364, "formation_energy_eV_per_atom": -2.964, "structure_is_by_analogy": true}], "energy_above_that_mixture_meV_per_atom": -20}, "notes_on_the_results": {"notes": ["Through its 7 to 9 O, each Cm shares a face with 0 to 1 Cm, edges with 4 to 5 Cm and 1 to 3 Ge, and corners with 0 to 2 Cm and 4 to 6 Ge. Through its 4 O, each Ge shares edges with 0 to 3 Cm, and corners with 3 to 7 Cm and 0 to 2 Ge (Ge–O–Ge 113 to 121°).", "The formation energy is relative to antiferromagnetic distorted double hcp Cm, diamond Ge and O₂ molecules.", "Another structure of this formula, one built by analogy with a form of Nd₂Ge₂O₇, in space group P-1, lies 4 meV per atom below the crystal, which counts as a tie, and has nearly the same volume.", "The relaxed crystal is itself among the listed phases, one built by analogy with a form of La₂Ge₂O₇.", "Its opposed Cm moments are equal, as in an antiferromagnet, and it counts as ferrimagnetic only because no symmetry relates their sites.", "The band gap runs from the top of the valence bands at the zone-boundary point k = (0, 0.5, 0.5) in the spin of the positive moments to the bottom of the conduction bands at Γ in the other. The least direct gap within one spin lies at Γ. Here k is in the reciprocal axes of the conventional cell."]}, "run_times": {"relaxation_and_ground_state": ["r²SCAN single point, 48 runs (spin-polarised): from 20 s (22 atoms, 36 k-points, light settings) to 8.8 min (44 atoms, 90 k-points) on 16 vCPUs, summing to 79 min.", "r²SCAN relaxation (22 atoms, 36 k-points, spin-polarised, 8 steps): 4.6 min on 16 vCPUs (Intel Xeon).", "r²SCAN single point with band energies, 3 runs (22 atoms, spin-polarised): from 50 s (3×3×3 k-mesh, bands at 17 k-points) to 5.5 min (180 k-points, bands at 125 k-points) on 16 vCPUs (Intel Xeon), summing to 11 min.", "r²SCAN+SOC single point with band energies, 2 runs (22 atoms, 3×3×3 k-mesh): 7.7 min (bands at 17 k-points) and 39 min (with a search for the band edges over many further k-points) on 16 vCPUs (Intel Xeon).", "Together these used 38 vCPU-hours."]}}